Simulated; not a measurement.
{"formula": "PtBr2Cl2", "space_group": "Cmmm", "property": "refractive index and optical absorption", "method": {"name": "r²SCAN+rVV10 by independent particles, moved to HSE06's gap, without excitons, local fields, phonons or spin–orbit coupling", "program": "dft", "known_error": "In our tests on 54 crystals with direct gaps over 1.2 eV, it missed the refractive index measured below the gap by 3% on average, while Abbe numbers were about a quarter too high, and absorption near the edge was often only half the measured."}, "notes": ["Local fields would lower the index and the absorption most for light polarised perpendicular to its chains. If p, d or f levels of Pt form a band edge, spin–orbit coupling mixes them, which can brighten a weak or forbidden transition, though not one that parity forbids, and can shrink the spread between polarisations.", "The onsets share the error of HSE06's gap. We have no test on such crystals, and in our tests on nine compounds of Pd, Pt or Ir without moments, none an oxide, fluoride or chloride, HSE06 missed the measured gap by 0.3 eV on average, either way.", "Coordinates of k are in the reciprocal axes of the conventional cell."], "caution": "The crystal's structure or ground state is in some doubt; see the notes after the results.", "values": {"refractive_index_at_long_wavelengths": 2.73, "electronic_permittivity": 7.47, "refractive_index_at_589_nm": 3.76, "refractive_index_at_589_nm_by_polarisation": {"along a": 3.04, "along b": 4.02, "along c": 4.11}, "birefringence_at_long_wavelengths": 0.383, "birefringence_at_589_nm": 1.075, "abbe_number": null, "onset_of_direct_absorption_at_1_per_μm_eV": 1.93, "onset_above_band_gap_eV": 0.35, "onset_of_direct_absorption_at_10_per_μm_eV": 2.16, "direct_absorption_at_589_nm_per_μm": 5.8, "efficiency_of_an_ideal_solar_cell_0.5_μm_thick_by_direct_absorption_percent": 19.5}, "measured": ["Measured on PtCl2Br2 (phase not stated): refractive index 2.07 (single crystal, at 589 nm, only one index listed).", "Measured on PtCl2Br2 (phase not stated): refractive index 2.07 (at 589 nm)."], "structure": {"cell": {"a": 7.816, "b": 8.379, "c": 3.69}, "sites": [["Pt", "2a", 0, 0, 0], ["Br", "4j", 0, 0.1998, 0.5], ["Cl", "4g", 0.2978, 0, 0]], "relaxed_in": "r²SCAN+rVV10", "starting_structure": "a calculated one from the Open Quantum Materials Database"}, "ground_state": {"method": "r²SCAN+rVV10", "program": "dft", "energy_above_hull_meV_per_atom": 3, "magnetic_order": "none"}, "notes_on_the_results": {"notes": ["Every transition is moved up by 0.84 eV, which makes the least direct gap 1.82 eV, as in HSE06. The band gap in HSE06 is 1.58 eV, and without phonons nothing is absorbed between the two.", "The transition across r²SCAN+rVV10's least direct gap, at a point near k = (0, 0.49, 0.22), is weak: its Kane energy 2|p|²/m is 0.02 eV, as a mean over polarisations (0.07 along a, 0.00 along b and 0.00 along c). The first transition at that point whose mean Kane energy is 1 eV or more lies 1.39 eV higher.", "Some polarisation reaches 1 per μm at 1.87 eV, and at 1.96 eV all of them do, a spread of 0.09 eV. By axis, it is first reached at 1.87 eV along a, 1.95 eV along b and 1.96 eV along c.", "Up to 9 eV, the mean ε₂, smoothed by 0.1 eV, has peaks of 8.0 at 2.7 eV, 7.8 at 3.5 eV and 7.7 at 4.7 eV.", "Light of 589 nm lies above the direct gap, so the index there is the real part of a complex one, which we haven't tested and which can change fast with the wavelength. The mean index doesn't rise from 656 nm to 486, where it is 3.34 and 3.15, so it has no Abbe number.", "Sunlight (AM1.5G) offers 26.3 mA/cm² above the band gap of 1.58 eV, of which a film 500 nm thick on a mirror, with no reflection at its front, absorbs 16.8 by direct transitions. With only the radiative loss of a perfect absorber with that gap, a film's efficiency would be 19.5%.", "The remaining notes are on the crystal's structure and ground state.", "The crystal's relaxation began in space group P2/m with 5 atoms in the primitive cell, and ended within 0.03 Å of the higher symmetry of space group Cmmm.", "In our tests on compounds of Rh, Ir, Pd, Pt or Au with oxygen or a halogen, so narrow a gap in r²SCAN+rVV10 was typically 45 to 65% narrower than HSE06's, which may itself be too wide."]}, "run_times": {"this_property": ["HSE06 single point with band energies (5 atoms, 128 k-points, bands at 7 k-points): 18 s on 16 vCPUs (Intel Xeon).", "r²SCAN+rVV10 single point with independent-particle optics (5 atoms, 250 k-points, 51 bands, k·p interpolation between the k-points): 47 s on 4 vCPUs (Intel Xeon).", "r²SCAN+rVV10 single point with independent-particle optics (5 atoms, 250 k-points, 1 k-point for the optics, 14 empty bands): 25 s on 4 vCPUs (Intel Xeon).", "Together these used 9.6 vCPU-minutes."]}}